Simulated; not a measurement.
{"material": "amorphous Ta₄₃Hf₃₂Zr₂₅ oxide", "family": "amorphous high-κ oxides", "design": {"base": "Ta", "second": "Zr", "second_percent": 25, "third": "Hf", "third_percent": 32, "fourth": null, "fourth_percent": 0, "nitrogen": 0}, "nominal_atomic_percent": {"Hf": 9.95, "O": 68.9, "Ta": 13.37, "Zr": 7.78}, "method": "One cell of this glass, which learned potentials quenched from the melt and DFT then relaxed. One cell's values scatter about the glass's. Springs kept the hot anions from pairing. So fast a quench leaves more disorder than a real glass has, and the composition may really crystallise or unmix. VASP then calculated the cells in r²SCAN+rVV10 at one k-point, without spin. A cell counts as relaxed if no force is over 0.15 eV/Å. A learned potential proposes how the ions follow a strain or a field, and directions in which it slides are pinned. That can leave one cell's modulus a fifth too high. The moduli are Voigt's averages, an upper bound. Neighbours are counted within 1.32 times the cation's usual distance to its three nearest anions, and their means are over the cations. The mean bond length averages each kind of bond's median. The formation energy is from the elements' crystals and molecules, whose runs had their own cutoff and k-meshes, with no correction. The electrons' responses are plain r²SCAN's. The spectrum is of independent electrons on a finer mesh, with the empty bands raised by HSE06's shift. Tauc's line is fitted where α is 30,000 to 200,000 per cm, and no gap is given where it ends well below the cells' lowest transitions. The index is at 633 nm, from ε∞ in a finite field, with that spectrum's dispersion.", "check_against_measurements": {"summary": "Against measurements on dense films and bulk glasses of oxides and oxynitrides, this method's mean error, and its root-mean-square error in a change, were: density 1% low and 5% (45 cases); Young's modulus 18% low and 21% (29 cases); index 1% high and 3% (34 cases); dielectric constant κ 3% low and 37% (76 cases); Tauc gap 13% low and 23% (31 cases, and 1 with no value). Over amorphous materials of all sorts, they were 1% high and 2% for 50 bond lengths, and 1% high and 13% for 53 coordination numbers. No formation energy or thermal conductivity was compared.", "properties": {"density": {"bar": "met", "least_change_taken_as_resolved": "12%"}, "Young's modulus": {"bar": "missed, with an error in a change of 21% (23% among films), against a bar of 11% and 64% for predicting no change", "least_change_taken_as_resolved": "26%"}, "refractive index": {"bar": "missed, with an error in a change of 4.1% among films, against a bar of 3.5% and 19% for predicting no change", "least_change_taken_as_resolved": "7%"}, "dielectric constant κ": {"bar": "missed, with an error in a change of 37% (45% among films), against a bar of 15% and 90% for predicting no change", "least_change_taken_as_resolved": "57%"}, "Tauc gap": {"bar": "missed, with an error in a change of 23%, against a bar of 9% and 39% for predicting no change", "least_change_taken_as_resolved": "26%"}, "mean bond length": {"bar": "missed, with an error in a change of 2.7% among films, against a bar of 2% and 22% for predicting no change", "least_change_taken_as_resolved": "4%"}, "mean coordination number": {"bar": "missed, with an error in a change of 13% (15% among films), against a bar of 10% and 69% for predicting no change", "least_change_taken_as_resolved": "17%"}}}, "atoms_in_the_cell": {"Hf": 10, "O": 66, "Ta": 12, "Zr": 8}, "density_g_per_cm3": 7.96, "youngs_modulus_gpa": 124.113, "mean_coordination": 6.367, "mean_bond_length_angstrom": 2.082, "formation_energy_ev_per_atom": -3.401, "static_dielectric_constant": 19.515, "refractive_index": 2.164, "tauc_gap_ev": 4.729, "bulk_modulus_gpa": 117.248, "shear_modulus_gpa": 46.885, "electronic_dielectric_constant": 4.512, "hse06_gap_between_levels_at_gamma_ev": 4.781, "failures": [], "structure_from_the_learned_potential": {"cubic_cell_side_angstrom": 10.764, "positions_angstrom": {"Hf": [[1.138, 1.162, 4.91], [3.867, 8.124, 10.13], [7.958, 1.745, 9.641], [1.896, 4.238, 5.427], [4.826, 0.977, 10.192], [9.177, 7.744, 5.554], [9.094, 7.705, 2.128], [6.426, 2.049, 3.376], [0.957, 9.338, 7.738], [7.19, 9.468, 0.473]], "O": [[6.704, 0.052, 9.532], [5.042, 7.759, 8.04], [6.494, 1.849, 5.393], [7.734, 3.352, 2.656], [8.461, 3.64, 10.466], [2.606, 8.468, 7.241], [10.453, 9.106, 6.311], [7.473, 5.943, 9.108], [7.958, 6.814, 3.635], [2.63, 0.32, 5.882], [7.067, 7.231, 5.963], [0.444, 0.418, 0.598], [2.122, 7.744, 3.093], [9.894, 1.145, 5.669], [4.62, 8.618, 2.757], [7.236, 8.771, 2.299], [4.841, 4.787, 9.71], [0.267, 0.392, 3.299], [5.958, 8.272, 10.252], [10.114, 2.627, 1.611], [5.243, 10.272, 0.904], [10.716, 8.26, 9.019], [1.156, 5.089, 1.244], [8.264, 1.216, 7.585], [0.911, 2.734, 6.436], [9.051, 3.877, 7.068], [2.85, 3.863, 8.597], [2.908, 1.383, 10.439], [3.77, 6.629, 0.98], [2.399, 9.112, 0.254], [9.497, 5.497, 2.006], [9.694, 9.661, 1.9], [7.921, 8.678, 8.396], [4.723, 1.777, 8.103], [0.341, 5.039, 4.609], [8.326, 0.63, 0.555], [0.972, 3.41, 10.306], [5.078, 5.432, 6.917], [2.407, 5.803, 6.466], [8.068, 9.307, 4.959], [6.044, 10.351, 6.745], [4.361, 9.987, 9.123], [2.65, 10.489, 2.759], [4.354, 7.69, 5.135], [5.81, 10.357, 4.078], [10.052, 5.688, 9.979], [4.281, 1.494, 4.02], [6.578, 3.75, 8.106], [6.213, 2.535, 10.342], [10.007, 2.036, 9.154], [2.877, 5.22, 3.564], [9.208, 6.557, 7.247], [0.254, 7.58, 1.439], [10.289, 7.57, 3.894], [1.905, 2.716, 3.937], [3.825, 3.137, 6.107], [8.543, 7.919, 0.108], [8.226, 0.929, 3.474], [5.567, 6.329, 3.413], [1.092, 0.461, 8.411], [5.438, 3.862, 3.433], [6.721, 5.333, 1.149], [7.423, 4.666, 5.033], [3.522, 3.75, 1.017], [5.021, 1.644, 1.829], [2.892, 6.645, 9.278]], "Ta": [[9.923, 2.344, 7.251], [4.567, 3.756, 7.847], [3.818, 6.896, 2.812], [1.114, 1.495, 10.017], [7.102, 5.046, 3.213], [6.672, 4.596, 10.227], [3.769, 7.048, 6.754], [9.589, 0.857, 2.129], [9.183, 7.163, 9.152], [6.139, 9.266, 8.323], [4.471, 10.616, 2.69], [10.196, 4.332, 0.62]], "Zr": [[6.331, 8.209, 4.218], [0.771, 6.13, 2.995], [4.497, 1.098, 6.092], [7.339, 5.347, 6.915], [1.143, 9.357, 1.737], [7.863, 0.406, 5.672], [2.707, 4.901, 10.358], [3.636, 3.217, 2.827]]}}, "structure_relaxed_by_dft": {"cubic_cell_side_angstrom": 10.62, "positions_angstrom": {"Hf": [[1.172, 0.99, 4.727], [3.921, 8.299, 10.405], [7.533, 1.969, 9.275], [1.751, 4.19, 5.379], [4.617, 1.037, 10.161], [9.213, 7.55, 5.298], [8.858, 7.4, 1.843], [6.283, 1.79, 3.171], [1.165, 9.479, 7.35], [7.128, 9.501, 0.588]], "O": [[6.553, 0.143, 9.398], [5.193, 7.6, 7.762], [6.301, 1.741, 5.215], [7.643, 3.165, 2.435], [8.317, 3.71, 10.297], [2.634, 8.274, 7.039], [10.571, 8.899, 5.976], [7.465, 5.95, 8.902], [8.019, 6.609, 3.593], [2.458, 0.246, 6.124], [7.157, 6.979, 5.812], [0.322, 0.093, 0.676], [2.076, 7.537, 3.137], [9.889, 0.91, 5.715], [4.519, 8.456, 2.907], [6.956, 8.259, 2.126], [4.848, 5.037, 9.481], [0.026, 0.241, 3.252], [5.946, 8.234, 10.036], [10.256, 2.413, 1.176], [5.122, 10.044, 0.861], [0.086, 8.438, 8.716], [1.204, 5.019, 1.143], [8.085, 1.233, 7.377], [0.92, 2.626, 6.288], [9.147, 3.704, 7.234], [2.935, 3.795, 8.638], [2.651, 1.363, 10.349], [3.832, 6.555, 1.128], [2.769, 9.377, 1.137], [9.465, 5.325, 1.958], [9.019, 9.574, 1.776], [7.888, 8.685, 8.048], [4.732, 1.736, 8.046], [0.27, 5.315, 4.694], [7.749, 0.919, 0.796], [0.825, 3.47, 9.844], [5.227, 5.242, 6.772], [2.507, 5.496, 6.624], [8.004, 9.123, 4.84], [5.85, 10.149, 6.527], [4.149, 9.848, 9.036], [2.341, 10.238, 3.477], [4.317, 7.369, 5.031], [5.867, 10.317, 3.517], [9.981, 5.808, 9.793], [4.059, 1.329, 3.989], [6.63, 3.585, 8.124], [5.899, 2.692, 10.329], [9.551, 1.739, 9.266], [2.792, 5.052, 3.602], [9.287, 6.473, 7.075], [0.25, 7.549, 1.234], [10.176, 7.763, 3.492], [1.726, 2.688, 3.808], [3.749, 3.067, 6.067], [8.443, 8.002, 10.513], [8.207, 1.031, 3.569], [5.595, 6.094, 3.407], [0.851, 0.731, 8.307], [5.387, 3.653, 3.32], [6.905, 5.543, 1.168], [7.575, 4.388, 4.951], [3.529, 3.815, 0.994], [4.574, 1.509, 1.727], [2.899, 6.917, 9.397]], "Ta": [[9.946, 2.075, 7.322], [4.562, 3.707, 7.768], [3.805, 6.678, 2.982], [0.815, 1.505, 10.114], [7.103, 4.807, 3.191], [6.609, 4.772, 10.126], [3.802, 6.864, 6.723], [9.305, 0.86, 1.975], [9.214, 7.333, 8.848], [6.073, 9.164, 8.213], [4.083, 10.332, 2.627], [10.082, 4.332, 0.351]], "Zr": [[6.351, 8.025, 4.099], [0.73, 6.038, 2.86], [4.389, 1.065, 6.068], [7.467, 5.189, 6.826], [0.939, 9.199, 2.141], [7.788, 0.384, 5.535], [2.752, 5.045, 10.229], [3.512, 3.12, 2.763]]}}, "run_times": ["melt and quench on the learned potential PET-MAD-S 1.6 (with VASP's single points, to correct its pressure), 6 runs (96 to 103 atoms): 4,029 to 6,722 s each on 4 vCPUs (AMD EPYC, Intel Xeon).", "r²SCAN+rVV10 relaxation in VASP, 6 runs (96 to 103 atoms): 445 to 1,530 s each on 16 vCPUs (AMD EPYC, Intel Xeon).", "r²SCAN response to a field in VASP, 4 runs (96 to 103 atoms): 1,024 to 2,155 s each on 16 vCPUs (AMD EPYC, Intel Xeon).", "r²SCAN+rVV10 force constants in VASP, 4 runs (96 to 103 atoms): 440 to 1,341 s each on 16 vCPUs (AMD EPYC, Intel Xeon).", "r²SCAN+rVV10 elastic constants in VASP, 6 runs (96 to 103 atoms): 1,054 to 2,080 s each on 16 vCPUs (AMD EPYC).", "HSE06 levels in VASP, 4 runs (96 to 103 atoms): 179 to 335 s each on 16 vCPUs (AMD EPYC, Intel Xeon).", "r²SCAN optical spectrum in VASP, 4 runs (96 to 103 atoms): 684 to 1,041 s each on 16 vCPUs (AMD EPYC, Intel Xeon)."]}